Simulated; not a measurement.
{"formula": "Ba6PtAu2P", "space_group": "R3", "property": "relaxed structure and formation energy", "method": {"name": "r²SCAN", "program": "our DFT code", "known_error": "On alloys and other crystals with few anions or none in our tests, it missed measured formation enthalpies by 0.05 eV per atom and volumes by 1.5% on average. Its competing phases and elements may have used any of our builds. Put on one zero, their energies agreed within 0.13 meV per atom in nine of ten, but about one magnetic run in fifty ended in another state."}, "notes": ["A learned potential took the relaxation's first steps, and DFT finished it. No distortion of lower symmetry was looked for, except any that an order of spins or orbitals brings, so the crystal may be unstable against one.", "The values with spin–orbit coupling rest on a further run, with no atom moved. All the others leave it out. In our tests on six compounds, our DFT code and VASP differed by 0.01 eV per atom on average in the coupling's effect on the formation energy.", "The hull is built from a list of measured and predicted phases of these elements, in the same method. Most of those were relaxed by a learned potential and then loosely by DFT, which in a few left the potential's cell as it was.", "In our tests the cohesive energies of 22 transition metals missed by 0.4 eV per atom on average, and a compound carries its elements' errors in proportion.", "The states at the Fermi level are averaged over about 0.1 eV.", "A label such as Ba1 counts that element's sites, in the structure's order.", "The formation energy is relative to bcc Ba, fcc Pt, fcc Au and black P (measured enthalpies usually start from red P or else from white P, which lies higher).", "Our list of phases has no other structure of this formula, so none was compared."], "values": {"formation_energy_eV_per_atom": -0.771, "energy_above_hull_meV_per_atom": 81, "cohesive_energy_eV_per_atom": 3.58, "band_gap_eV": 0.0, "states_at_fermi_level_per_eV_per_atom": 0.92, "unenhanced_sommerfeld_coefficient_mJ_per_K2_per_mol_of_atoms": 2.16, "density_g_per_cm3": 5.65, "volume_Å3_per_atom": 42.41, "magnetic_order": "none", "formation_energy_with_spin_orbit_eV_per_atom": -0.751, "band_gap_with_spin_orbit_eV": 0.0, "states_at_fermi_level_with_spin_orbit_per_eV_per_atom": 0.87, "dimensions_of_bonding": 3, "is_polar": true, "nearest_neighbours_Å": {"Ba–P": 3.17, "Ba–Pt": 3.18, "Ba–Au": 3.28}, "neighbours": {"Ba1": "1 P at 3.17 Å, 1 Pt at 3.21 Å and 2 Au at 3.28 and 3.35 Å", "Ba2": "1 Pt at 3.18 Å, 1 P at 3.23 Å and 2 Au at 3.33 and 3.35 Å", "Pt": "6 Ba (3 at 3.18 and 3 at 3.21 Å) [octahedron, angles 85 to 92°]", "Au1": "6 Ba (3 at 3.33 and 3 at 3.35 Å) [octahedron, angles 81 to 99°]", "Au2": "6 Ba (3 at 3.28 and 3 at 3.35 Å) [octahedron, angles 80 to 100°]", "P": "6 Ba (3 at 3.17 and 3 at 3.23 Å) [PBa₆ octahedron, angles 84 to 92°]"}, "lowest_mixture_of_other_formulas": [{"formula": "BaAu", "space_group": "Pnma", "share_of_atoms": 0.36, "formation_energy_eV_per_atom": -0.789, "structure_is_from": "the Materials Project"}, {"formula": "Ba8AuP5", "space_group": "I-4", "share_of_atoms": 0.28, "formation_energy_eV_per_atom": -1.221, "structure_is_from": "Alexandria"}, {"formula": "Ba3Pt", "space_group": "R-3", "share_of_atoms": 0.24, "formation_energy_eV_per_atom": -0.579, "structure_is_from": "our own calculations"}, {"formula": "Ba2Pt", "space_group": "R-3m", "share_of_atoms": 0.12, "formation_energy_eV_per_atom": -0.723, "structure_is_from": "Alexandria"}], "energy_above_that_mixture_meV_per_atom": 81}, "structure": {"cell": {"a": 8.044, "c": 22.703}, "sites": [["Ba", "9b", 0.0108, 0.3667, 0], ["Ba", "9b", 0.0116, 0.6423, 0.5008], ["Pt", "3a", 0, 0, 0.2452], ["Au", "3a", 0, 0, 0.4308], ["Au", "3a", 0, 0, 0.9329], ["P", "3a", 0, 0, 0.7437]], "relaxed_in": "r²SCAN", "before_relaxation": {"source": "a calculated one from the Alexandria database", "space_group": "R3", "cell": {"a": 8.137, "c": 22.699}, "sites": [["Ba", "9b", 0.0102, 0.3668, 0], ["Ba", "9b", 0.0123, 0.6424, 0.5003], ["Pt", "3a", 0, 0, 0.245], ["Au", "3a", 0, 0, 0.4308], ["Au", "3a", 0, 0, 0.9333], ["P", "3a", 0, 0, 0.7432]]}}, "notes_on_the_results": {"notes": ["No lower state came from starting with parallel spins."]}, "run_times": {"relaxation_and_ground_state": ["The learned potential PET-MAD, first guess at the structure, which DFT may not use (10 atoms): 15 s on 4 vCPUs (Intel Xeon).", "Our DFT code, r²SCAN single point, 2 runs (10 atoms): 13 s (98 k-points, light settings) and 34 s (25 k-points, spin-polarised) on 4 vCPUs (AMD EPYC).", "Our DFT code, r²SCAN single point, 2 runs (10 atoms, 98 k-points, spin-polarised, light settings): 12 to 31 s each on 16 vCPUs.", "Our DFT code, r²SCAN relaxation, 2 runs (10 atoms): 13 s (6×6×6 k-mesh, 2 steps) and 15 s (100 k-points, 5 steps) on 16 vCPUs (AMD EPYC).", "Our DFT code, r²SCAN single point with band energies (10 atoms, 100 k-points, bands at 90 k-points): 20 s on 16 vCPUs (AMD EPYC).", "Our DFT code, r²SCAN single point with density of states (10 atoms, 4×4×4 k-mesh, 8×8×8 k-mesh for the density of states): 14 s on 16 vCPUs (AMD EPYC).", "Our DFT code, r²SCAN+SOC single point with density of states (10 atoms, 4×4×4 k-mesh, 8×8×8 k-mesh for the density of states): 65 s on 16 vCPUs (AMD EPYC).", "Together these used 49 vCPU-minutes."]}}